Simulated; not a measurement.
{"formula": "ZrCoGa", "space_group": "P-62m", "property": "orbital make-up of the electronic states", "method": {"name": "r²SCAN, with Löwdin's projections of the states", "program": "our DFT code", "known_error": "In our tests on 61 crystals, our DFT code and VASP agreed within 0.05 eV on a centre and 1 point on a share nine times in ten, but another choice of orbitals often changes a share by 10 to 60% of itself, and typically moves a centre by 0.1 eV, or by 0.3 for an early metal's d and 0.7 for a metal's p."}, "notes": ["Our DFT code projects the states on free atoms' orbitals, made orthogonal by Löwdin's method, and our own script averages over energy, so counts and shares are approximate.", "A shell's centre is the mean energy of the middle 80% of its filled states, over all its element's atoms, and its marks are the means around their 10% and 90% points. Its count includes its share of the bonds, so a formally empty shell has one too.", "Energies are from the Fermi level, and states are counted down to −12 eV, or −17 for Zr 4d, Ga 4s and Ga 4p. A shell may have gaps between its marks, so its centre is a mean and needn't be a level. Weight in a distant band can pull a mark far out, and the centre too.", "Densities of states are of both spins, and are converged to about 5%, except beside narrow peaks and in dips. Those at the Fermi level are averaged over about 0.1 eV, so beside a steep edge they take in its tail.", "The rest of the states lies in shells that aren't named, such as most elements' outer s, or in no orbital, as between the atoms. Most metals' empty p shells aren't projected on, so their neighbours' counts and shares take in part of that weight.", "The remaining notes are on the crystal's structure and ground state.", "A crystal with this formula and space group has been made, but this one began from another, predicted structure, and needn't have the same arrangement of atoms.", "r²SCAN puts the magnetic metals Cr, Fe and Co too low in energy beside many of their compounds, so one that has been made can seem unstable, most of all where that element is among its competing phases.", "A non-collinear magnetic order, of which none was calculated, may be lower.", "r²SCAN can give a metal moments that are too large, or that the real one lacks, and can choose the wrong order."], "caution": "The crystal's structure or ground state is in some doubt; see the notes after the results.", "values": {"filled_shells": {"Zr 4d": {"electrons_per_atom": 3.1, "centre_eV": -1.98, "lower_mark_eV": -5.5, "upper_mark_eV": -0.5}, "Co 3d": {"electrons_per_atom": 7.7, "centre_eV": -2.06, "lower_mark_eV": -3.5, "upper_mark_eV": -0.7}, "Ga 4s": {"electrons_per_atom": 1.2, "centre_eV": -6.78, "lower_mark_eV": -8.2, "upper_mark_eV": -3.2}, "Ga 4p": {"electrons_per_atom": 2.6, "centre_eV": -2.45, "lower_mark_eV": -5.0, "upper_mark_eV": -0.6}}, "states_at_the_fermi_level_per_eV_per_atom": 0.46, "mean_states_per_eV_per_atom_in_ranges_from_the_fermi_level": {"−1.5 to 0 eV": 1.1, "−0.3 to 0 eV": 0.69, "0 to 0.3 eV": 0.32, "0 to 1.5 eV": 0.47}, "shares_at_the_fermi_level_percent": {"Zr 4d": 39, "Co 3d": 35, "Ga 4p": 21, "Ga 4s": 1, "the rest": 4}, "states_at_the_fermi_level_per_eV_per_atom_of_its_element": {"Zr 4d": 0.54, "Co 3d": 0.48, "Ga 4s": 0.011, "Ga 4p": 0.29}}, "structure": {"cell": {"a": 6.941, "c": 3.439}, "sites": [["Zr", "3f", 0.401, 0, 0], ["Co", "3g", 0.7392, 0, 0.5], ["Ga", "1a", 0, 0, 0], ["Ga", "2d", "1/3", "2/3", 0.5]], "relaxed_in": "r²SCAN", "starting_structure": "a calculated one from the Open Quantum Materials Database"}, "ground_state": {"method": "r²SCAN", "program": "our DFT code", "energy_above_hull_meV_per_atom": 30, "magnetic_order": "antiferromagnetic"}, "notes_on_the_results": {"notes": ["Within 1.5 eV of the Fermi level the density of states, per eV and atom and averaged over about 0.1 eV, is highest (1.62) at −1.35 eV. Within 1.5 eV of the Fermi level it is lowest (0.20) at +0.60 eV.", "The remaining notes are on the crystal's structure and ground state.", "Another structure of this formula, one from the Materials Project in space group P-62m too but with its atoms arranged differently, lies 25 meV per atom below the crystal.", "In its magnetic order, a distortion shifts atoms by up to 0.02 Å, which is averaged out in the structure that is given."]}, "run_times": {"this_property": ["Our DFT code, r²SCAN single point with density of states (18 atoms, 150 k-points, 1,140-point k-mesh for the density of states, spin-polarised): 3.0 min on 16 vCPUs (AMD EPYC)."]}}